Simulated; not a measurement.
{"formula": "HgB4O7", "space_group": "Pmn2_1", "property": "band gap", "method": {"name": "HSE06, without phonons or spin–orbit coupling, but for the values that name the coupling", "program": "dft", "known_error": "In our tests on 150 semiconductors to which it gave 1 to 4 eV, HSE06 missed the measured gap by 0.3 eV on average, and was up to about 1 eV too narrow in ionic ones."}, "notes": ["The change that spin–orbit coupling makes to the gap is from HSE06 made self-consistent with it.", "Coordinates of k are in the reciprocal axes of the conventional cell.", "The remaining notes are on the crystal's structure and ground state.", "The measured crystal that matches it was made under high pressure, and may be only metastable at normal pressure.", "A real form can lie above another if it is made at high pressure or temperature. DFT can also misrank two forms, as r²SCAN puts rutile above anatase, and hcp Co above bcc."], "structure": {"cell": {"a": 10.678, "b": 4.39, "c": 4.193}, "sites": [["Hg", "2a", 0, 0.1805, 0], ["B", "4b", 0.1204, 0.6734, 0.4933], ["B", "4b", 0.249, 0.8258, 0.9717], ["O", "2a", 0, 0.7742, 0.3846], ["O", "4b", 0.1343, 0.7287, 0.8321], ["O", "4b", 0.1398, 0.3535, 0.4192], ["O", "4b", 0.2227, 0.8646, 0.3283]], "relaxed_in": "r²SCAN", "starting_structure": "a measured one from the Crystallography Open Database"}, "values": {"band_gap_eV": 3.55, "gap_type": "indirect", "valence_top_at": "zone-boundary point k = (0.5, 0.5, 0.5)", "conduction_bottom_at": "Γ", "least_direct_gap_eV": 3.71, "least_direct_gap_at": "Γ", "band_gap_with_spin_orbit_eV": 3.53, "least_direct_gap_with_spin_orbit_eV": 3.67}, "ground_state": {"method": "r²SCAN", "program": "dft", "energy_above_hull_meV_per_atom": 34, "band_gap_eV": 2.39, "band_gap_with_spin_orbit_eV": 2.37, "magnetic_order": "none"}, "notes_on_the_results": {"notes": ["The remaining notes are on the crystal's structure and ground state.", "The crystal lies 34 meV per atom above another structure of this formula, one from the Materials Project in space group Pbca."]}, "run_times": {"this_property": ["HSE06 single point with band energies (24 atoms, 64 k-points, bands at 2 k-points): 55 s on 16 vCPUs (AMD EPYC).", "HSE06 single point (24 atoms, 18 k-points): 12 s on 16 vCPUs (AMD EPYC).", "HSE06+SOC single point (24 atoms, 18 k-points): 63 s on 16 vCPUs (AMD EPYC).", "Together these used 35 vCPU-minutes."]}}